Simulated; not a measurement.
{"formula": "Ti3W(PO4)6", "space_group": "R3", "property": "point defect", "of": {"defect": "interstitial W"}, "method": {"name": "r²SCAN supercell at one k-point, searched from several starting structures in PBEsol, corrected for its size, and set against HSE06's band edges", "program": "VASP 6.6.1, with our DFT code for the band edges and the permittivity, and pydefect 0.10.1 for the correction"}, "notes": ["Charges from +6 to 0 were calculated, in a supercell of 102 atoms whose images lie 8.8 Å apart. There, at one mean-value k-point, away from Γ, VASP relaxed 26 defect structures with PBEsol, and then, with r²SCAN, the best at each charge that the defect held. A relaxation stops, often at its first step in the second functional, once it is predicted to gain under 4 meV more in the first or 8 meV in the second, and that gain is counted. One that runs out of steps may have up to 50 meV left. The size correction (after Kumagai and Oba) uses a static permittivity of 12.8 to 13.5 by axis.", "The band edges are HSE06's, by our DFT code, 3.9 eV apart. Aligned by the mean electrostatic potential, HSE06's valence-band top lies 0.79 eV below r²SCAN's, and its conduction-band bottom 0.35 eV above r²SCAN's, whose gap is 2.79 eV with the supercell's settings. These values leave out spin–orbit coupling, which narrows the ground state's gap by 0.09 eV. Unless it is said below, a deep level stays put while those edges move, so its depth changes by that edge's shift.", "Each charge's spin was chosen at a k-point that splits degenerate levels, and in PBEsol unless another came close there, so a higher one may be the true one. Only its likeliest places were calculated, so a lower one may have been missed. Only the nearest neighbours are listed, so longer bonds may be left out.", "The remaining notes are on the crystal's structure and ground state.", "The gap in r²SCAN is typically 20 to 30% too narrow, by our tests."], "caution": "Some of these results are doubtful; see the notes after them.", "values": {"stable_charges": null, "transition_levels": null, "formation_energy_with_fermi_level_at_valence_band_top_eV": null, "formation_energy_with_fermi_level_in_mid_gap_eV": null}, "structure": {"cell": {"a": 8.517, "c": 21.923}, "sites": [["Ti", "3a", 0, 0, 0], ["Ti", "3a", 0, 0, 0.2187], ["Ti", "3a", 0, 0, 0.5019], ["W", "3a", 0, 0, 0.7184], ["P", "9b", 0.0005, 0.7229, 0.1106], ["P", "9b", 0.0009, 0.2849, 0.6078], ["O", "9b", 0.0159, 0.8235, 0.0522], ["O", "9b", 0.0147, 0.8263, 0.7671], ["O", "9b", 0.0477, 0.2029, 0.5546], ["O", "9b", 0.0569, 0.2095, 0.267], ["O", "9b", 0.1528, 0.4776, 0.6178], ["O", "9b", 0.1607, 0.478, 0.3336], ["O", "9b", 0.1711, 0.7119, 0.1207], ["O", "9b", 0.1809, 0.7215, 0.8319]], "relaxed_in": "r²SCAN", "starting_structure": "a calculated one from the Materials Project"}, "ground_state": {"method": "r²SCAN", "program": "our DFT code", "energy_above_hull_meV_per_atom": 2, "magnetic_order": "none"}, "notes_on_the_results": {"notes": ["The defect's levels aren't settled, since the perfect crystal itself may gain by the distortion that the defect sets off.", "What follows is what came out all the same, and none of it is settled. As the Fermi level rises through the gap, the defect's charge goes from +6 to +5, then +3, then +1, then 0. (+6/+5) lies 1.12 eV above the valence-band top and 2.81 eV below the conduction-band bottom. (+5/+3) lies 2.04 eV above the valence-band top and 1.89 eV below the conduction-band bottom. It takes more than one electron at once (negative U), and there the charge +4 lies 0.54 eV higher. (+3/+1) lies 3.18 eV above the valence-band top and 0.75 eV below the conduction-band bottom. It takes more than one electron at once (negative U), and there the charge +2 lies 0.16 eV higher. (+1/0) isn't settled: at a charge of 0, a further electron may well be held like the one before it, but this method can't show by how much. It isn't known whether the defect can turn negative.", "At a charge of +3, with three unpaired electrons and 95% of the atoms' spin on one W, it has 6 O at 2.17 to 2.26 Å. At a charge of +5, with one unpaired electron and 89% of the atoms' spin on one W, it has 6 O at 1.85 to 2.14 Å, and 2 O atoms have moved 2.0 to 2.2 Å towards it. At a charge of +6, it has 6 O at 1.78 to 2.11 Å, and 2 O atoms have moved 2.1 to 2.3 Å towards it. At a charge of +1, with one unpaired electron and 95% of the atoms' spin on two W, it has 6 O at 2.16 to 2.27 Å.", "Formation energy, not settled: 2.58 eV with the Fermi level in mid-gap (−8.37 eV at the valence-band top and 6.94 eV or less at the conduction-band bottom), under the conditions of growth that favour the defect most, with a chemical potential, counted from the element at 0 K, of −3.30 eV for W, in equilibrium with solid WO₃ from the Materials Project, solid TiP₂O₇ (structure by analogy), solid Ti₂O(PO₄)₂ (structure by analogy) and solid W₇O₁₇(PO₄)₂ from the Materials Project. Under the conditions that favour it least, it costs 2.65 eV more. Where the energy is below zero, the defect would form until it had moved the Fermi level. These energies put the crystal 2 meV per atom above its competing phases of other formulas, which is within the functional's error, so it is taken as level with them, which narrows the chemical potentials' range or fixes them.", "At a charge of +6 the defect can capture an electron from the conduction-band bottom, which frees 2.81 eV. Its luminescence isn't settled, since its levels aren't, so these numbers are only for information. The atoms then move, by 9.3 amu^½ Å in mass-weighted distance, and give 1.02 eV to phonons, so the emission peaks at 1.79 eV. Of that relaxation, 0.11 eV is the correction for the cell's size, mostly for the ions' polarisation beyond it. The motion and its forces are only those within the cell. By the forces that set off that motion, the phonons' mean energy is 73 meV, and so the Huang–Rhys factor is 14. That makes the band 0.64 eV wide at half its height in the cold, and 0.68 eV at 300 K. The two states' parabolas cross 0.79 eV up, which is the classical barrier to capture without light. Any error in HSE06's gap passes into these energies.", "Where W has a partly filled d or f shell, its levels are less sure, since r²SCAN misplaces such a shell. At a charge of +6 the correction for the cell's size is 4.1 eV. It takes the charge as a point, and hasn't been tested here at so high a charge, so what rests on that state is less sure than usual.", "These further numbers aren't settled. By r²SCAN's own states, at +6, +5, +4, +3, +2, +1 and 0, (+1/0) lies 1.84 eV inside the conduction band. A carrier in a wide orbital is counted from its band edge there, and moves with it from r²SCAN to HSE06. The energy of so spread an electron depends on the cell. At its one k-point, the perfect crystal's lowest empty level lies 0.01 eV above the conduction-band bottom."], "on_the_method": {"known_error": "This sort of defect wasn't checked systematically, but donors' levels deeper than 0.1 eV were 0.4 eV from measured ones on average, and anion vacancies' 0.6 eV; formation energies were 0.5 eV off for Schottky and Frenkel pairs, nearly all in halides, and a like calculation of neutral oxygen vacancies was 0.8 eV off."}}, "run_times": {"this_property": ["Our DFT code, r²SCAN single point (34 atoms, 3×3×3 k-mesh): 19 s on 4 vCPUs (AMD EPYC).", "Our DFT code, HSE06 single point with band energies (34 atoms, 3×3×3 k-mesh, bands at 3 k-points): 3.2 min on 16 vCPUs (AMD EPYC).", "Our DFT code, r²SCAN single point with band energies (34 atoms, 50 k-points, bands at 4 k-points): 11 s on 16 vCPUs (AMD EPYC).", "Our DFT code, r²SCAN DFPT Γ-point phonons, permittivity and Born charges with their ground state (34 atoms, 50 k-points, further k-points of its own for the field's response): 2.6 min on 16 vCPUs (AMD EPYC).", "pydefect, finite-size charge corrections, 34 runs: 2 to 3 s each on 4 vCPUs, summing to 73 s.", "Its runs, timed or not, include those on the perfect crystal, and any on an element, but not those behind its hull of competing phases."]}}